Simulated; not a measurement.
{"formula": "CuAu3", "space_group": "Pm-3m", "property": "pair of antisites", "of": {"defect": "Au and Cu on each other's sites", "charge": 0}, "method": {"name": "r²SCAN supercell, relaxed in a fixed cell", "program": "dft", "known_error": "It wasn't checked against measurement; in seven tests a larger cell changed it by up to 0.34 eV, and may change it by more where the two atoms aren't neighbours or leave their sites."}, "notes": ["Two nearby atoms of unlike elements, from among Au and Cu, were exchanged in a supercell of 48 atoms that repeats every 9.8 Å, and all atoms were relaxed in the fixed cell.", "The values leave out spin–orbit coupling.", "The remaining notes are on the crystal's structure and ground state.", "A real form can lie above another if it is made at high pressure or temperature. DFT can also misrank two forms, as r²SCAN puts rutile above anatase, and hcp Co above bcc."], "caution": "The crystal's structure or ground state is in some doubt; see the notes after the results.", "structure": {"cell": {"a": 4.01}, "sites": [["Cu", "1a", 0, 0, 0], ["Au", "3c", 0, 0.5, 0.5]], "relaxed_in": "r²SCAN", "starting_structure": "a measured one from the Crystallography Open Database"}, "values": {"energy_to_exchange_two_nearby_atoms_eV": 0.15}, "ground_state": {"method": "r²SCAN", "program": "dft", "energy_above_hull_meV_per_atom": 13, "magnetic_order": "none"}, "notes_on_the_results": {"notes": ["The pair is Au–Cu (2.84 Å), whose exchange takes 0.15 eV.", "The mean distance to the atoms that were nearest to each site goes from 2.84 to 2.79 Å with Cu on Au's site (9 Au and 3 Cu) and from 2.84 to 2.87 Å with Au on Cu's site (1 Cu and 11 Au, which end at 2.79 to 2.95 Å).", "A learned potential (PET-OMat) gave DFT its first guess, and found no other low minimum by pushing the atoms around this pair, leaving aside any in which it goes back.", "The remaining notes are on the crystal's structure and ground state.", "Another structure of this formula, one from Alexandria in space group P4/mmm, lies 10 meV per atom below the crystal."]}, "run_times": {"this_property": ["The learned potential PET-OMat, relaxations of a supercell with an antisite pair (48 atoms, 1 defect position): 29 s on 16 vCPUs (AMD EPYC).", "r²SCAN relaxation in a fixed cell, 2 runs (48 atoms, 3×3×3 k-mesh, 4 steps): 81 to 82 s each on 16 vCPUs.", "r²SCAN single point, 3 runs (48 atoms): from 1.8 min (3×3×3 k-mesh, spin-polarised) to 5.6 min (192 k-points) on 16 vCPUs (AMD EPYC), summing to 11 min.", "r²SCAN single point, 2 runs (4 atoms): 5 s (324 k-points) and 17 s (2,304 k-points) on 4 vCPUs (AMD EPYC).", "Together these used 3.7 vCPU-hours.", "Its runs, timed or not, include those on the perfect crystal."]}}